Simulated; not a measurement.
{"formula": "Cs2NbOCl5", "space_group": "I4mm", "property": "spin–orbit splittings at the band edges", "method": {"name": "r²SCAN with spin–orbit coupling", "program": "dft", "known_error": "In our tests on 11 semiconductors with no atom heavier than tellurium, r²SCAN's split-off energies were typically 5% under the measured ones (in Carrier and Wei, arXiv:cond-mat/0403409), while its gaps are usually too narrow, and its spin splittings have had only one test against measurement (Sakano et al., arXiv:1205.3005)."}, "notes": ["The bands, and so the gap, were made self-consistent with spin–orbit coupling, with no atom moved.", "Coordinates of k are in the reciprocal axes of the conventional cell.", "The remaining notes are on the crystal's structure and ground state.", "The gap of a halide in r²SCAN+rVV10 is typically 25 to 35% too narrow, by our tests."], "caution": "Some of these results are doubtful; see the notes after them.", "structure": {"cell": {"a": 7.01, "c": 10.568}, "sites": [["Cs", "4b", 0, 0.5, 0], ["Nb", "2a", 0, 0, 0.2301], ["O", "2a", 0, 0, 0.0672], ["Cl", "2a", 0, 0, 0.4808], ["Cl", "8c", 0.2431, 0.2431, 0.2514]], "relaxed_in": "r²SCAN+rVV10", "starting_structure": "a calculated one from the Alexandria database"}, "values": {"r²SCAN_gap_without_the_coupling_eV": 2.4, "r²SCAN_gap_with_the_coupling_eV": 2.36, "valence_top_at": "Γ", "conduction_bottom_at": "zone-boundary point k = (0, 0, 1)", "valence_spin_splitting_meV": 0, "valence_spin_splitting_coefficient_α_eV_Å": "under 0.05", "conduction_spin_splitting_meV": 0, "conduction_spin_splitting_coefficient_α_eV_Å": "under 0.05"}, "ground_state": {"method": "r²SCAN+rVV10", "program": "dft", "energy_above_hull_meV_per_atom": 0, "magnetic_order": "none"}, "notes_on_the_results": {"notes": ["Without the coupling, the valence edge at Γ has three levels within 210 meV. With it, the second pair of levels there lies 58 meV lower than the first, and the third 261 meV lower. The closest fit to one threefold level has a split-off energy of 109 meV. That doesn't count as a value, since without the coupling another level lies only 126 meV beyond them, and may be among those pairs.", "Without the coupling, the conduction edge isn't a threefold level that lies clear of the other bands, so it gets no split-off energy.", "Spins at the valence edge: the band's two branches lie within 1 meV of each other. Near Γ they have no splitting that is linear in k, or one with a coefficient under 0.05 eV Å.", "Spins at the conduction edge: the band's two branches lie within 1 meV of each other. Near the zone-boundary point k = (0, 0, 1) they have no splitting that is linear in k, or one with a coefficient under 0.05 eV Å."]}, "run_times": {"this_property": ["r²SCAN single point, 2 runs (9 atoms): 12 s (75 k-points) and 23 s (144 k-points) on 4 vCPUs (Intel Xeon).", "r²SCAN single point with band energies, 2 runs (9 atoms, 75 k-points): 15 s (bands at 6 k-points) and 28 s (bands at 42 k-points) on 4 vCPUs (Intel Xeon).", "r²SCAN+SOC single point with band energies (9 atoms, 75 k-points, with a search for the band edges over many further k-points): 40 s on 16 vCPUs (Intel Xeon).", "Together these used 16 vCPU-minutes."]}}